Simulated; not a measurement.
{"formula": "ZrSe2S", "space_group": "P2_1/m", "property": "surface energy and band edges", "of": {"face": "(0 0 1)", "termination": "2 Se, with Zr at 1.67 Å beneath it as cut"}, "method": {"name": "r²SCAN+rVV10 on a slab, with HSE06 for the band edges that are marked so", "program": "dft", "known_error": "In our tests on ten faces, ionisation energies were on average 0.4 eV off in HSE06 and 0.8 in r²SCAN, and up to 1.1 and 1.7 too low (MgO), and seven faces' affinities 0.3 and 0.4 eV off on average, and up to 0.9 and 1.2; the surface energy is untested."}, "notes": ["Layers, chains or molecules can stay where the learned potential left them, with forces under the limit, so the outer atoms' moves are unsure.", "The cut breaks no bond between nearest neighbours.", "The slab is bare and stoichiometric. A learned potential (PET-OMat) chose its cut and starting positions, from which r²SCAN+rVV10 relaxed it, with its middle held. A reconstruction may have been missed."], "caution": "Some of these results are doubtful; see the notes after them.", "structure": {"cell": {"a": 5.288, "b": 3.709, "c": 9.36, "beta": 97.61}, "sites": [["Zr", "2e", 0.2167, 0.25, 0.3536], ["Se", "2e", 0.0512, 0.25, 0.8226], ["Se", "2e", 0.6108, 0.25, 0.8305], ["S", "2e", 0.7375, 0.25, 0.4497]], "relaxed_in": "r²SCAN+rVV10", "starting_structure": "a calculated one from the Open Quantum Materials Database", "slab": {"atoms": 24, "thickness_A": 27.8, "surface_cell": {"a": 3.71, "b": 5.29, "gamma": 90.0}}}, "values": {"surface_energy_J_per_m2": 0.18, "cleavage_energy_meV_per_A2": 22.1, "ionisation_energy_eV": 5.9, "electron_affinity_eV": 5.11, "ionisation_energy_hse06_eV": 6.16, "electron_affinity_hse06_eV": 4.88, "gap_at_face_eV": 0.79, "tensile_surface_stress_averaged_over_directions_N_per_m": 0.0, "outer_atoms_move_out_from_slab_middle_A": {"Se": 0.01}}, "ground_state": {"method": "r²SCAN+rVV10", "program": "dft", "energy_above_hull_meV_per_atom": 0, "magnetic_order": "none"}, "notes_on_the_results": {"notes": ["The surface stress isn't converged with thickness: a thinner slab gives -0.3 N/m.", "The remaining notes are on the crystal's structure and ground state.", "At its size, the gap in r²SCAN+rVV10 is typically 20 to 40% too narrow, by our tests, and can be under half the real one."]}, "run_times": {"this_property": ["The learned potential PET-OMat, first guess at the structure, which DFT may not use (8 atoms): 11 s on 4 vCPUs (Intel Xeon).", "The learned potential PET-OMat, screening and relaxations of candidate slabs, 3 runs (at most 128 atoms): from 32 s (1 face) to 4.1 min (14 faces) on 16 vCPUs (AMD EPYC), summing to 5.2 min.", "r²SCAN+rVV10 relaxation in a fixed cell (16 atoms, 20 k-points, cell with vacuum, 6 steps): 22 s on 4 vCPUs (Intel Xeon 6975P-C).", "r²SCAN+rVV10 relaxation in a fixed cell, 7 runs (cell with vacuum): from 17 s (24 atoms, 10 k-points, 5 steps) to 36 s (40 atoms, 10 k-points, 6 steps) on 16 vCPUs (AMD EPYC), summing to 2.7 min.", "r²SCAN+rVV10 single point, 11 runs: from 9 s (8 atoms, 60 k-points) to 33 s (24 atoms, 12 k-points, cell with vacuum) on 4 vCPUs, summing to 3.4 min.", "r²SCAN+rVV10 single point, 6 runs (cell with vacuum): from 10 s (24 atoms, 18 k-points) to 28 s (32 atoms, 24 k-points) on 16 vCPUs (AMD EPYC), summing to 1.9 min.", "r²SCAN+rVV10 single point with band energies, 4 runs (cell with vacuum): from 36 s (32 atoms, 24 k-points, bands at 21 k-points) to 53 s (24 atoms, 48 k-points, bands at 33 k-points) on 16 vCPUs, summing to 2.7 min.", "r²SCAN+rVV10 single point with band energies, 2 runs (8 atoms, bands at 1 k-point): 7 s (40 k-points) and 10 s (80 k-points) on 4 vCPUs (AMD EPYC).", "HSE06 single point with band energies (8 atoms, 80 k-points, bands at 3 k-points): 24 s on 16 vCPUs (Intel Xeon).", "HSE06 single point, 4 runs (cell with vacuum): from 26 s (16 atoms, 20 k-points) to 56 s (24 atoms, 10 k-points) on 16 vCPUs (AMD EPYC), summing to 3.0 min.", "Together these used 4.5 vCPU-hours.", "These runs were for 4 cuts of its faces together."]}}